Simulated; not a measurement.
{"formula": "CoPd12Cu3", "space_group": "P4/mmm", "property": "plasma frequency and Fermi velocity", "method": {"name": "r²SCAN", "program": "The DFT code and BoltzTraP2 26.3.1", "known_error": "In our tests on 28 metals, its plasma frequencies missed the measured ones by 13% in the median and were mostly too high, most of all in the magnets Fe and FeSn, at 1.7 and 2.6 times the measured."}, "notes": ["BoltzTraP2 interpolated the bands from 11025 irreducible k-points. The sums over the Fermi surface are at 300 K, without spin–orbit coupling. The plasma frequency is Drude's, unscreened. All electrons are taken to have one mean free path λ, which isn't calculated. Correlations that make electrons heavier are left out.", "These are the figures of the magnetic order that is given, and can change much with that order.", "The remaining notes are on the crystal's structure and ground state.", "r²SCAN puts the magnetic metals Cr, Fe and Co too low in energy beside many of their compounds, so one that has been made can seem unstable, most of all where that element is among its competing phases.", "r²SCAN can give a metal moments that are too large, or that the real one lacks, and can choose the wrong order."], "caution": "The crystal's structure or ground state is in some doubt; see the notes after the results.", "structure": {"cell": {"a": 3.838, "c": 15.389}, "sites": [["Co", "1a", 0, 0, 0], ["Pd", "1c", 0.5, 0.5, 0], ["Pd", "1d", 0.5, 0.5, 0.5], ["Pd", "2h", 0.5, 0.5, 0.2504], ["Pd", "4i", 0, 0.5, 0.1249], ["Pd", "4i", 0, 0.5, 0.3754], ["Cu", "1b", 0, 0, 0.5], ["Cu", "2g", 0, 0, 0.2509]], "relaxed_in": "r²SCAN", "starting_structure": "a calculated one from the Alexandria database"}, "values": {"plasma_frequency_eV": 5.55, "rms_fermi_velocity_1e5_m_per_s": 4.06, "resistivity_times_mean_free_path_1e-16_ohm_m2": 8.22, "lowest_plasma_frequency_eV": 5.11, "highest_plasma_frequency_eV": 5.77, "resistivity_times_mean_free_path_along_best_axis_1e-16_ohm_m2": 7.65, "resistivity_times_mean_free_path_along_worst_axis_1e-16_ohm_m2": 9.63, "spin_polarisation_of_current_percent": 28}, "ground_state": {"method": "r²SCAN", "program": "dft", "energy_above_hull_meV_per_atom": 14, "magnetic_order": "ferromagnetic", "kind_of_order_is_decided_in_this_method": false}, "notes_on_the_results": {"notes": ["The plasma frequency is 5.77 eV in the ab plane and 5.11 along c, with a root mean square of 5.55.", "The resistivity times λ is 7.65 × 10⁻¹⁶ Ω m² in the ab plane and 9.63 along c, with a harmonic mean of 8.22.", "The mean plasma frequency is 4.44 eV for the majority spin and 3.34 eV for the minority spin, which add in squares. In these sums the two spins have 0.39 and 0.62 states per eV and atom, with root-mean-square velocities of 5.22 and 3.11 × 10⁵ m/s. With one relaxation time, the current's spin polarisation is 28%, in favour of the majority spin.", "The remaining notes are on the crystal's structure and ground state.", "The magnetic order is undecided, since the lowest states are too close to rank with confidence."]}, "run_times": {"this_property": ["r²SCAN single point with band energies, 85 runs (16 atoms, 1,152 k-points, spin-polarised): from 90 s (bands at 220 k-points) to 4.2 min (bands at 254 k-points) on 16 vCPUs (Intel Xeon), summing to 3.8 h.", "BoltzTraP2, band interpolation and Boltzmann transport, 5 runs (16 atoms): from 15 s (26 bands, 45 irreducible k-points) to 41 s (27 bands, 1,539 irreducible k-points) on 4 vCPUs (AMD EPYC), summing to 1.9 min.", "BoltzTraP2, band interpolation and Boltzmann transport, 2 runs (16 atoms, 27 bands): 92 s (4,075 irreducible k-points) and 14 min (11,025 irreducible k-points) on 32 vCPUs (AMD EPYC).", "Together these used 69 vCPU-hours."]}}